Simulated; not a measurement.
{"formula": "PuReB4", "space_group": "Pbam", "property": "relaxed structure and formation energy", "method": {"name": "r²SCAN", "program": "dft", "known_error": "On compounds of Pa to Cm in our tests, with or without rVV10, it missed over 50 measured formation enthalpies by 0.07 to 0.08 eV per atom and 147 volumes by 2.2% on average."}, "notes": ["A learned potential took the relaxation's first steps, and DFT finished it. No distortion of lower symmetry was looked for, except any that an order of spins or orbitals brings, so the crystal may be unstable against one.", "The values with spin–orbit coupling rest on a further run, with no atom moved and the spins started along c. All the others leave it out. With Pa to Cm we haven't tested the coupling's effect on the formation energy, which can differ much between functionals.", "The hull is built from a list of measured and predicted phases of these elements, in the same method. Most of those were relaxed by a learned potential and then loosely by DFT, which in a few left the potential's cell as it was.", "In our tests the cohesive energies of 22 transition metals missed by 0.4 eV per atom on average, and a compound carries its elements' errors in proportion.", "In our tests the cohesive energies of Th to Cm missed by up to 1 eV per atom.", "The density takes Pu's mass number as 244.", "The states at the Fermi level are averaged over about 0.1 eV.", "A label such as B1 counts that element's sites, in the structure's order.", "A partly filled 5f shell has several states in r²SCAN, and a calculation can end in one that is up to 0.1 eV per atom above the lowest, with another gap and another ranking of the magnetic orders. In our tests, r²SCAN's volumes for metals with moments on plutonium ran from 6% too small to 10% too large.", "The moments on plutonium are the spins alone, without the orbital moment, which opposes the spin and is usually as large or larger. The real moments on plutonium, and their order, may be quite different, and in many such metals they vanish. With five 5f electrons plutonium's real moment is about 1 μB at most, and with six it is zero, so a larger spin here doesn't mean a larger real moment.", "Plutonium has no stable isotope, so this crystal is radioactive.", "DFT can miss strong correlation in the 5f bands of plutonium, so the real states at the Fermi level may be quite different.", "r²SCAN can give a metal moments that are too large, or that the real one lacks, and can choose the wrong order."], "caution": "Some of these results are doubtful; see the notes after them.", "values": {"formation_energy_eV_per_atom": -0.566, "energy_above_hull_meV_per_atom": 0, "cohesive_energy_eV_per_atom": 6.49, "band_gap_eV": 0.0, "states_at_fermi_level_per_eV_per_atom": 0.26, "unenhanced_sommerfeld_coefficient_mJ_per_K2_per_mol_of_atoms": 0.61, "density_g_per_cm3": 12.57, "volume_Å3_per_atom": 10.42, "magnetic_order": "antiferromagnetic", "kind_of_order_is_decided_in_this_method": true, "net_moment_μB_per_formula_unit": 0.0, "formation_energy_with_spin_orbit_eV_per_atom": -0.576, "band_gap_with_spin_orbit_eV": 0.0, "states_at_fermi_level_with_spin_orbit_per_eV_per_atom": 0.41, "dimensions_of_bonding": 3, "is_polar": false, "nearest_neighbours_Å": {"B–B": 1.74, "Re–B": 2.31, "Pu–B": 2.67}, "neighbours": {"Pu": "14 B at 2.67 to 2.80 Å, 4 Re (1 at 3.02, 1 at 3.03 and 2 at 3.12 Å) and 2 Pu at 3.61 Å", "Re": "10 B at 2.31 to 2.40 Å, 1 Re at 2.62 Å and 4 Pu (1 at 3.02, 1 at 3.03 and 2 at 3.12 Å)", "B1": "3 B (1 at 1.76, 1 at 1.82 and 1 at 1.86 Å), 2 Re at 2.36 Å and 4 Pu (2 at 2.73 and 2 at 2.80 Å)", "B2": "3 B (1 at 1.74, 1 at 1.75 and 1 at 1.76 Å), 4 Re (2 at 2.39 and 2 at 2.40 Å) and 2 Pu at 2.67 Å", "B3": "3 B (1 at 1.75, 1 at 1.80 and 1 at 1.84 Å), 2 Re at 2.36 Å and 4 Pu (2 at 2.76 and 2 at 2.78 Å)", "B4": "3 B (1 at 1.82, 1 at 1.84 and 1 at 1.86 Å), 2 Re at 2.31 Å and 4 Pu (2 at 2.75 and 2 at 2.79 Å)"}, "lowest_mixture_of_other_formulas": [{"formula": "Pu2ReB6", "space_group": "Pbam", "share_of_atoms": 0.75, "formation_energy_eV_per_atom": -0.584, "structure_is_from": "the Materials Project"}, {"formula": "ReB2", "space_group": "P6_3/mmc", "share_of_atoms": 0.25, "formation_energy_eV_per_atom": -0.459, "structure_is_from": "the Materials Project"}], "energy_above_that_mixture_meV_per_atom": -14}, "structure": {"cell": {"a": 5.983, "b": 11.591, "c": 3.608}, "sites": [["Pu", "4g", 0.1261, 0.1502, 0], ["Re", "4g", 0.1344, 0.4107, 0], ["B", "4h", 0.0247, 0.6916, 0.5], ["B", "4h", 0.1137, 0.5469, 0.5], ["B", "4h", 0.1369, 0.9683, 0.5], ["B", "4h", 0.2136, 0.8142, 0.5]], "relaxed_in": "r²SCAN", "before_relaxation": {"source": "a calculated one from the Materials Project", "space_group": "Pbam", "cell": {"a": 5.989, "b": 11.596, "c": 3.614}, "sites": [["Pu", "4g", 0.1254, 0.1502, 0], ["Re", "4g", 0.1326, 0.4089, 0], ["B", "4h", 0.0242, 0.6915, 0.5], ["B", "4h", 0.1132, 0.5468, 0.5], ["B", "4h", 0.137, 0.9688, 0.5], ["B", "4h", 0.2125, 0.8147, 0.5]]}}, "notes_on_the_results": {"notes": ["The formation energy is relative to distorted δ-Pu (not its usual form, antiferromagnetic in r²SCAN, unlike the real metal), hcp Re and α-rhombohedral B.", "Another structure of this formula, one built by analogy with a form of UReB₄, in space group Cmmm, lies 1 meV per atom below the crystal, which counts as a tie, and has nearly the same volume.", "The relaxed crystal is itself among the listed phases, one from the Materials Project, and the Materials Project or the COD lists a sample in its space group."]}, "run_times": {"relaxation_and_ground_state": ["The learned potential PET-OMat, first guess at the structure, which DFT may not use (24 atoms): 11 s on 4 vCPUs (AMD EPYC).", "r²SCAN single point (24 atoms, 48 k-points, spin-polarised): 79 s on 4 vCPUs (AMD EPYC).", "r²SCAN single point, 18 runs (spin-polarised): from 42 s (24 atoms, 216 k-points, light settings) to 4.7 min (24 atoms, 210 k-points, light settings) on 16 vCPUs (AMD EPYC), summing to 34 min.", "r²SCAN relaxation, 3 runs (spin-polarised): from 3.0 min (24 atoms, 160 k-points, 7 steps) to 8.6 min (48 atoms, 96 k-points, 6 steps) on 16 vCPUs (AMD EPYC), summing to 16 min.", "r²SCAN single point with band energies (48 atoms, 192 k-points, bands at 148 k-points, spin-polarised): 5.0 min on 16 vCPUs (AMD EPYC).", "r²SCAN single point with density of states (48 atoms, 48 k-points, 384-point k-mesh for the density of states, spin-polarised): 2.2 min on 16 vCPUs (AMD EPYC).", "r²SCAN+SOC single point with density of states (48 atoms, 48 k-points, 384-point k-mesh for the density of states): 50 min on 16 vCPUs (AMD EPYC).", "Together these used 29 vCPU-hours."]}}